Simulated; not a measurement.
{"formula": "ZrTiFe4", "space_group": "F-43m", "property": "magnetic ground state among collinear orders", "method": {"name": "r²SCAN", "program": "dft", "known_error": "On metals of V to Ni other than oxides and halides in our tests, it told rightly whether a magnet has a net moment or is an antiferromagnet in 82 of 96, made strong magnets' net moments 14% too large on average, and gave moments to 13 of 22 that have no magnetic order. Its competing phases and elements may have used one too. Put on one zero, their energies agreed within 0.13 meV per atom in nine of ten, but about one magnetic run in fifty ended in another state."}, "notes": ["The moments are spins alone, and a site's is that within a sphere whose radius is about 0.4 of its atom's shortest bond.", "The polarisation is averaged over about 0.1 eV.", "Moments that are too large can reverse the polarisation's sign, as they do in iron.", "In our tests r²SCAN made most magnetic metals' net moments too large, a few by over half. A weak moment can be several times too large, and even a large one may not be real."], "caution": "Some of these results are doubtful; see the notes after them.", "structure": {"cell": {"a": 6.97}, "sites": [["Zr", "4a", 0, 0, 0], ["Ti", "4c", 0.25, 0.25, 0.25], ["Fe", "16e", 0.6247, 0.6247, 0.6247]], "relaxed_in": "r²SCAN", "starting_structure": "a calculated one from the Alexandria database"}, "values": {"magnetic_order": "ferrimagnetic", "kind_of_order_is_decided_in_this_method": true, "net_moment_μB_per_formula_unit": 6.9, "magnetisation_T": 0.95, "site_moments_μB": {"Zr": -0.62, "Ti": -1.23, "Fe": 2.51}, "spin_polarisation_at_fermi_level_percent": 8, "list_of_orders": [{"order": "the ground state's order (spins opposed in none of the Fe–Fe pairs at 2.46 Å and all of the Fe–Ti pairs at 2.89 Å)", "energy_meV_per_magnetic_atom": 0}, {"order": "spins opposed in 1/4 of the Fe–Fe pairs at 2.46 Å and half of the Fe–Ti pairs at 2.89 Å (0.4 μB on Ti)", "energy_meV_per_magnetic_atom": 148}, {"order": "spins opposed in 1/4 of the Fe–Fe pairs at 2.46 Å and 3/4 of the Fe–Ti pairs at 2.89 Å (0.7 μB on Ti)", "energy_meV_per_magnetic_atom": 149}]}, "ground_state": {"method": "r²SCAN", "program": "dft", "energy_above_hull_meV_per_atom": 0}, "notes_on_the_results": {"notes": ["By their coarse meshes of k-points, the list's energies can be several meV off.", "Learned potentials relaxed some other structures of this formula and put them higher, and DFT didn't calculate them, so one may still be lower.", "Spins are parallel out to 2.46 Å, and opposed in all of the Fe–Ti pairs at 2.89 Å.", "This is the lowest state found from 13 collinear starts. The list's distances and energies, per Ti or Fe atom, are from rougher runs with fewer k-points, on the structure relaxed from parallel spins. Some spins of a parallel start turned over by themselves, so there is no relaxed parallel state to compare with. The list leaves out further states, from +201 up."]}}